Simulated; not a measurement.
{"formula": "SrCa3Te4", "space_group": "Cmmm", "property": "Seebeck coefficient against doping and temperature", "of": {"carriers": "electrons"}, "method": {"name": "Boltzmann equation at a constant relaxation time, on r²SCAN's bands with spin–orbit coupling and without rVV10", "program": "The DFT code and BoltzTraP2 26.3.1", "known_error": "In our only tests with gaps over 1 eV in r²SCAN, on three oxides and TiCoSb, whose gaps reach 2.2 eV, it fell short of all 14 measured coefficients, typically by a third."}, "notes": ["BoltzTraP2 interpolated the bands from 229 k-points that symmetry leaves distinct, and misses further points near the edges by about 1 meV.", "Each mass is that of one parabolic band with as many electrons and the same conductivity or Seebeck coefficient.", "The values without an axis are for grains of all orientations side by side.", "While one sign of carrier conducts, the coefficient depends on how the relaxation time changes with energy, and not on its length. The second set of values has scattering in proportion to the density of states, which in doped crystals missed measurements by more, nearly always falling short, and sometimes had the wrong sign.", "The highest power factor is sought among the dopings of 10¹⁷ to 10²¹ per cm³ that give the coefficient the carriers' own sign, and leave the Fermi level within 0.5 eV of the gap.", "Doping only moves the Fermi level in the static crystal's bands, which is crude at 10²¹ per cm³. Phonon drag and polarons are left out, and whether the crystal can be so doped or so heated isn't calculated.", "The remaining notes are on the crystal's structure and ground state.", "The gap in r²SCAN+rVV10 is typically 20 to 30% too narrow, by our tests.", "With spin–orbit coupling a gap in r²SCAN+rVV10 is usually too narrow, so it needn't be nearer the real one than the gap without."], "caution": "Some of these results are doubtful; see the notes after them.", "structure": {"cell": {"a": 9.095, "b": 12.858, "c": 4.545}, "sites": [["Sr", "2a", 0, 0, 0], ["Ca", "2b", 0.5, 0, 0], ["Ca", "4f", 0.25, 0.25, 0.5], ["Te", "4h", 0.2586, 0, 0.5], ["Te", "4i", 0, 0.2543, 0]], "relaxed_in": "r²SCAN+rVV10", "starting_structure": "a calculated one from the Alexandria database"}, "values": {"net_doping_per_cm3": [1e+18, 1e+19, 1e+20, 1e+21], "seebeck_coefficient_microvolt_per_K": {"300 K": [-487, -291, -118, -30], "600 K": [-577, -380, -191, -59], "900 K": [-631, -433, -240, -86]}, "seebeck_coefficient_with_scattering_by_density_of_states_microvolt_per_K": {"300 K": [-432, -241, -84, -17], "600 K": [-526, -330, -148, -34], "900 K": [-579, -382, -193, -53]}, "seebeck_coefficient_by_axis_microvolt_per_K": {"a": {"300 K": [-489, -293, -118, -30], "600 K": [-578, -380, -192, -59], "900 K": [-631, -433, -241, -87]}, "b": {"300 K": [-483, -288, -117, -29], "600 K": [-575, -378, -191, -59], "900 K": [-630, -432, -240, -86]}, "c": {"300 K": [-489, -293, -118, -30], "600 K": [-578, -380, -192, -60], "900 K": [-631, -434, -241, -86]}}, "conductivity_over_relaxation_time_1e18_per_ohm_m_s": {"300 K": [0.075, 0.75, 7.4, 66], "600 K": [0.073, 0.73, 7.2, 65], "900 K": [0.071, 0.71, 7.0, 64]}, "conductivity_over_relaxation_time_by_axis_1e18_per_ohm_m_s": {"a": {"300 K": [0.074, 0.74, 7.4, 66], "600 K": [0.073, 0.73, 7.2, 65], "900 K": [0.071, 0.71, 7.0, 65]}, "b": {"300 K": [0.078, 0.78, 7.5, 65], "600 K": [0.074, 0.74, 7.3, 65], "900 K": [0.072, 0.72, 7.1, 64]}, "c": {"300 K": [0.074, 0.74, 7.4, 66], "600 K": [0.073, 0.73, 7.2, 65], "900 K": [0.071, 0.71, 7.0, 65]}}, "undoped_seebeck_coefficient_microvolt_per_K": {"900 K": -237}, "undoped_seebeck_coefficient_with_scattering_by_density_of_states_microvolt_per_K": {"900 K": -64}, "undoped_seebeck_coefficient_by_axis_microvolt_per_K": {"a": {"900 K": -235}, "b": {"900 K": -242}, "c": {"900 K": -235}}, "undoped_conductivity_over_relaxation_time_1e18_per_ohm_m_s": {"900 K": 0.00024}, "undoped_conductivity_over_relaxation_time_by_axis_1e18_per_ohm_m_s": {"a": {"900 K": 0.00024}, "b": {"900 K": 0.00024}, "c": {"900 K": 0.00023}}, "undoped_carriers_of_each_sign_per_cm3": {"900 K": 2000000000000000.0}, "fermi_level_above_the_conduction_band_bottom_eV": {"300 K": [-0.08, -0.01, 0.08, 0.36], "600 K": [-0.21, -0.09, 0.05, 0.35], "900 K": [-0.37, -0.19, 0.01, 0.34]}, "conductivity_mass_in_electron_masses": {"300 K": [0.37, 0.37, 0.38, 0.43], "600 K": [0.38, 0.38, 0.39, 0.43], "900 K": [0.4, 0.4, 0.4, 0.44]}, "seebeck_mass_in_electron_masses": {"300 K": [0.95, 0.95, 0.95, 1.0], "600 K": [0.95, 0.96, 0.96, 1.0], "900 K": [0.97, 0.97, 0.97, 1.0]}, "highest_power_factor_over_relaxation_time_1e10_W_per_m_K2_s": {"300 K": 10, "600 K": 29, "900 K": 52}, "doping_at_that_power_factor_per_cm3": {"300 K": 8e+19, "600 K": 2e+20, "900 K": 4e+20}, "seebeck_coefficient_at_that_power_factor_microvolt_per_K": {"300 K": -135, "600 K": -134, "900 K": -134}, "gap_of_these_bands_eV": 1.68}, "ground_state": {"method": "r²SCAN+rVV10", "program": "dft", "energy_above_hull_meV_per_atom": 9, "magnetic_order": "none"}, "notes_on_the_results": {"notes": ["The bands have a gap of 1.68 eV, against a gap of 1.96 eV without spin–orbit coupling.", "Within 0.3 eV of their bottom, the conduction bands have minima at the zone-boundary point k = (0, 1, 0.5) (one valley, shared by 2 bands) and at Γ (one valley, 0.01 eV higher). Here k is in the reciprocal axes of the conventional cell. Valleys with a barrier of under 15 meV between them count as one.", "The undoped values hang on the gap, and the coefficient above all on the assumption that electrons and holes have the same relaxation time. At 900 K they hold only for a perfect crystal, since a real one's defects can outnumber so few carriers. At 900 K the coefficient can be tens of μV/K off, since the sums count no state over 18 kT from the Fermi level. At 300 and 600 K the gap is too wide for the sums to give them."]}, "run_times": {"this_property": ["r²SCAN single point, 2 runs (8 atoms): 9 s (32 k-points) and 18 s (128 k-points) on 4 vCPUs (AMD EPYC).", "r²SCAN single point with band energies, 2 runs (8 atoms, 32 k-points): 10 s (bands at 15 k-points) and 16 s (bands at 63 k-points) on 4 vCPUs (AMD EPYC).", "r²SCAN+SOC single point with band energies, 4 runs (8 atoms, 32 k-points): from 10 s (bands at 12 k-points) to 38 s (bands at 116 k-points) on 16 vCPUs (AMD EPYC), summing to 91 s.", "BoltzTraP2, band interpolation and Boltzmann transport (8 atoms, 7 bands, 229 irreducible k-points): 7 s on 4 vCPUs (AMD EPYC).", "BoltzTraP2, band interpolation and search for valleys (8 atoms, 7 bands, 229 irreducible k-points): 5 s on 4 vCPUs (AMD EPYC).", "Together these used 29 vCPU-minutes."]}}